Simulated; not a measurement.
{"formula": "NdN", "space_group": "Fm-3m", "property": "electronic permittivity and Born charges", "method": {"name": "HSE06 perturbation theory, with the ions held, on the structure from r²SCAN", "program": "our DFT code", "known_error": "In our tests of HSE06 on 19 crystals without moments, the electronic permittivity was typically 2% from the measured one, and at worst 35% too low, but no tested crystal had 4f in the core."}, "notes": ["The indices and the reflectance, at normal incidence, hold well below the gap and above the vibrations, and the polarisability is by Clausius and Mossotti's relation.", "The remaining notes are on the crystal's structure and ground state.", "Nd is calculated as trivalent, with its 4f electrons held in the core, so their moment and levels are left out. Its PAW file is pslibrary's, regenerated with an added f projector that was set by agreement with VASP."], "caution": "Some of these results are doubtful; see the notes after them.", "structure": {"cell": {"a": 5.156}, "sites": [["Nd", "4a", 0, 0, 0], ["N", "4b", 0.5, 0.5, 0.5]], "relaxed_in": "r²SCAN", "starting_structure": "a measured one from the Crystallography Open Database"}, "values": {"electronic_permittivity": 11.2, "refractive_index": 3.35, "principal_refractive_indices": [3.347, 3.347, 3.347], "birefringence": 0.0, "reflectance_below_the_gap": 0.291, "electronic_polarisability_Å3_per_formula_unit": 6.32, "electronic_permittivity_tensor": [[11.2, 0, 0], [0, 11.2, 0], [0, 0, 11.2]], "born_charges_e": [{"site": "Nd", "mean": 4.91}, {"site": "N", "mean": -4.91}]}, "ground_state": {"method": "r²SCAN", "program": "our DFT code", "energy_above_hull_meV_per_atom": 0, "magnetic_order_without_4f_moments": "none"}, "notes_on_the_results": {"notes": ["Where the gap without exact exchange is narrow or closed, as it is here, HSE06's electronic permittivity can be far off.", "The structure's stability wasn't tested in HSE06. In r²SCAN a vibration at Γ is imaginary, at 189i cm⁻¹.", "The remaining notes are on the crystal's structure and ground state.", "In r²SCAN, a gap as narrow as this crystal's is often half the real one, or less."]}, "run_times": {"this_property": ["Our DFT code, HSE06 single point (2 atoms, 6×6×6 k-mesh): 8 s on 16 vCPUs (AMD EPYC).", "Our DFT code, HSE06 DFPT permittivity and Born charges with their ground state (2 atoms, 6×6×6 k-mesh, 8×8×8 non-uniform k-mesh for the field's response in a reduced basis, 4×4×4 k-mesh for the exact exchange in that response): 64 s on 16 vCPUs (AMD EPYC).", "Together these used 19 vCPU-minutes."]}}